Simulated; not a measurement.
{"formula": "CaGaSn", "space_group": "P3m1", "property": "Bader charges", "method": {"name": "r²SCAN, with Bader's analysis of the density", "program": "our DFT code", "known_error": "In our tests on over 100 crystals, our DFT code's and VASP's mean charges of an element differed by 0.01 e in the median, and by about 0.3 e at most, in perchlorates, where our DFT code's match a calculation with all the electrons."}, "notes": ["A Bader charge is not an oxidation state: in a salt it's usually smaller, and in an alloy it also counts how the atoms share the space.", "Our own script averages the atoms' charges, and gives any maximum of the density on a bond between two like atoms of a non-metal or metalloid to those atoms.", "Electrons between the atoms, as in an electride, count as an atom's unless the density has a maximum there.", "The values leave out spin–orbit coupling."], "caution": "The crystal's structure or ground state is in some doubt; see the notes after the results.", "values": {"mean_charges_e": {"Ca": 1.38, "Ga": -0.58, "Sn": -0.8}, "mean_basin_volumes_Å3": {"Ca": 15.5, "Ga": 26.9, "Sn": 35.9}}, "structure": {"cell": {"a": 4.433, "c": 4.596}, "sites": [["Ca", "1a", 0, 0, 0], ["Ga", "1b", "1/3", "2/3", 0.3873], ["Sn", "1c", "2/3", "1/3", 0.5527]], "relaxed_in": "r²SCAN", "starting_structure": "a calculated one from the Alexandria database"}, "ground_state": {"method": "r²SCAN", "program": "our DFT code", "energy_above_hull_meV_per_atom": 66, "magnetic_order": "none"}, "notes_on_the_results": {"notes": ["The remaining notes are on the crystal's structure and ground state.", "The crystal lies 66 meV per atom above another structure of this formula, one from the Materials Project in space group P6_3/mmc."]}, "run_times": {"this_property": ["Our DFT code, r²SCAN single point with Bader charges (3 atoms, 15×15×15 k-mesh): 26 s on 4 vCPUs (Intel Xeon)."]}}